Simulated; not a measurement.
{"material": "amorphous Si₃N₄", "defect": "interstitial Zn", "method": "These results are calculated by density functional theory, in the hybrid HSE06 unless a key names another functional. The film is modelled by 6 periodic cells, with no surface, which were chosen from 32 for a low energy, a wide gap and few dangling bonds. First learned NEP potentials quenched them from the melt at about 20 K/ps and a chosen density, with springs against gas molecules, and the learned PET-MAD-S 1.6 annealed those. r²SCAN then aged each by keeping whichever of over 100 local disturbances lowered it, and r²SCAN+rVV10 relaxed it to zero stress. Plain r²SCAN then relaxed its atoms once more. Each site is a random hollow of a cell. The film only relaxes about the defect, and isn't melted or annealed with it, so an impurity that was there during growth may be bonded otherwise. The search can move the defect by a bond or more, and to another place at each charge. Our plane-wave PAW DFT code relaxed each charge at fixed volume and spin, first in r²SCAN (500 eV) from distorted starts and from the neighbouring charges' structures, and then in HSE06 (450 eV) from the best of those, at Γ. Spin–orbit coupling and zero-point motion are left out. Charged cells have Kumagai and Oba's correction, and vertical levels that of Gake et al., both in our own code, with the film's dielectric constants from perturbation theory in r²SCAN, at Γ in one to three of its cells.", "known_error": "In our tests, mostly on vacancies, H and main-group guests in oxides and nitrides, a site's thermodynamic level in HSE06 moved by 0.05 eV in VASP at the same structures (root mean square), by 0.2 in a cell four times as large, and by 0.2 with 60% more starts, which moved a mean of six sites by 0.1. Most hardly moved, and a few by 1 eV or more. Those starts moved HSE06's vertical levels by 0.4 eV, and formation energies in both HSE06 and r²SCAN by 0.2, apart from two sites in Si₃N₄. Where we compared them, HSE06's gaps of such cells lay from about 1.5 eV under measured ones (SiO₂ and AlN) to about 1 over (Nb₂O₅), so whether a level near an edge is in a real film's gap isn't settled.", "check_against_measurements": "We found no measured level of an identified defect in an amorphous nitride. In HSE06, eleven vertical levels in amorphous oxides were 0.9 eV from measured absorption, photoemission and detrapping energies (root mean square), which misses our bar of 0.6, though an absorption also has the attraction that these leave out. The error in a change was 1.2 eV, against 2.1 for predicting none. HSE06's thermodynamic levels in two silicate glasses failed against redox potentials in melts: under 80% of pairs were in order, and changes were worse than predicting none. A melt compensates each charge and these cells don't, and the errors follow the defect's charge, by about 1 eV for each unit.", "definitions": "A level is the Fermi level at which two relaxed charges are equal in energy, whatever barrier lies between them. A vertical level keeps the atoms of its first charge, and has no attraction between electron and hole. Each method's edges are its own highest filled and lowest empty levels of the same cell with nothing added. They can be tail states, and they and the film's own traps can lie on the miscoordinated atoms that a fast quench leaves. U is the level at which a charge gains an electron less that at which it loses one. It is given only at sites where every carrier is on or beside the defect, and the spin on the Zn changes in both steps with no bond between anions made or broken, so its mean needn't be the difference of the mean levels. A carrier counts as spread if under about half of it lies in a sphere of 15 atoms' volume. So small a cell can't hold a shallow, hydrogen-like state. A state with no unpaired electron is spin-restricted. Each method has its own state of each charge, which is the lowest that it found, except that one with a spread carrier has to be 0.7 eV lower to count, and one with a carrier trapped elsewhere 0.5 eV. Charges that weren't tried can be lower, as the film itself can trap further carriers. A bond is any contact within 0.45 Å of the covalent radii's sum that no third atom bridges at over 80°. Formation energies have the Fermi level at the method's own valence edge, and exchange atoms with hcp Zn. They leave out what the glass itself gained, where undoing the defect shows a gain. If the Zn held all the change, its formal valence would be the charge. An atom's spin or share is that in its Voronoi cell.", "charges_tried": ["+2", "+1", "0"], "site": "2 of 6", "place_angstrom": [7.23, 3.45, 1.7], "the_host_cells_atoms_by_number_of_bonds_in_r2scan": {"N": {"2": 1, "3": 60, "4": 3}, "Si": {"4": 46, "5": 2}}, "structure_before_relaxing_made_from_the_r2scan_host": {"lattice_angstrom": [[10.619, -0.158, -0.106], [-0.158, 10.69, -0.141], [-0.106, -0.141, 10.479]], "positions_angstrom": {"N1": [0.55, 4.46, 7.62], "N2": [4.6, 6.64, 1.6], "N3": [0.06, 0.04, 9.48], "N4": [8.17, 7.61, 5.54], "N5": [5.01, 1.41, 7.91], "N6": [9.99, 6.92, 7.73], "N7": [3.79, 0.19, 2.84], "N8": [1.54, 6.43, 2.78], "N9": [5.34, 2.45, 2.53], "N10": [9.63, 4.79, 9.61], "N11": [8.57, 9.39, 0.23], "N12": [2.85, 2.61, 3.83], "N13": [8.96, 4.4, 1.33], "N14": [6.06, 8.9, 1.23], "N15": [9.39, 5.34, 3.94], "N16": [0.97, 1.73, 7.36], "N17": [8.9, 1.53, 7.37], "N18": [7.3, 2.91, 9.3], "N19": [1.65, 4.62, 5.12], "N20": [2.07, 8.1, 8.61], "N21": [0.48, 9.07, 1.73], "N22": [0.34, 3.34, 2.8], "N23": [2.88, 5.61, 7.9], "N24": [4.03, 3.67, 6.18], "N25": [1.42, 6.94, 6.08], "N26": [4.28, 9.87, 5.14], "N27": [3.47, 9.45, 0.34], "N28": [5.15, 1.53, 4.97], "N29": [1.36, 10.52, 4.1], "N30": [-0.05, 8.21, 4.43], "N31": [8.09, 2.64, 3.16], "N32": [10.11, 2.69, 4.92], "N33": [9.4, 1.93, 0.3], "N34": [3.03, 3.09, 8.62], "N35": [6.72, 2.96, 6.47], "N36": [8.3, 8.12, 2.8], "N37": [1.63, 1.11, 1.49], "N38": [6.93, 7.29, 7.66], "N39": [3.98, 5.3, 3.74], "N40": [2.85, 8.22, 4.15], "N41": [4.43, 7.19, 9.51], "N42": [4.89, 9.41, 8.45], "N43": [5.58, 4.73, 8.1], "N44": [5.77, 7.71, 4.06], "N45": [2.2, 6.57, 0.4], "N46": [4.1, 1.62, 0.25], "N47": [9.72, 0.06, 5.54], "N48": [6.36, 5.55, 5.37], "N49": [7.35, 0.08, 9.34], "N50": [6.81, -0.2, 6.52], "N51": [6.74, 5.3, 2.7], "N52": [0.83, 9.57, 6.78], "N53": [9.88, 0.44, 2.74], "N54": [7.0, 0.95, 1.13], "N55": [2.98, 3.95, 1.55], "N56": [4.83, 7.48, 6.45], "N57": [7.17, 5.92, -0.07], "N58": [9.87, 6.99, 0.83], "N59": [8.34, 4.55, 7.32], "N60": [5.41, 4.22, 0.36], "N61": [8.78, 9.35, 7.65], "N62": [2.68, 0.18, 8.81], "N63": [6.59, 10.54, 3.47], "N64": [0.72, 2.88, 10.04], "Si65": [0.19, 9.79, 5.16], "Si66": [4.62, 8.1, 0.63], "Si67": [0.58, 10.62, 2.52], "Si68": [3.36, 0.32, 1.18], "Si69": [1.91, 2.86, 2.38], "Si70": [5.16, 2.37, 6.41], "Si71": [6.01, 0.01, 8.06], "Si72": [3.22, 4.07, 4.69], "Si73": [8.54, 7.73, 7.23], "Si74": [5.89, 0.03, 5.09], "Si75": [6.84, 1.52, 2.72], "Si76": [4.31, 8.19, 5.04], "Si77": [7.69, 1.59, 10.31], "Si78": [8.51, -0.06, 6.72], "Si79": [5.98, 5.63, 1.19], "Si80": [5.6, 5.83, 3.87], "Si81": [3.21, 9.35, 9.07], "Si82": [0.13, 4.29, 4.31], "Si83": [1.45, 7.29, 4.33], "Si84": [6.7, 8.83, 2.92], "Si85": [3.69, 1.57, 9.02], "Si86": [9.71, 1.98, 3.33], "Si87": [8.93, 9.93, 9.21], "Si88": [9.95, 3.58, 0.15], "Si89": [8.23, 4.39, 2.87], "Si90": [1.65, 5.39, 6.66], "Si91": [4.47, 3.08, 1.15], "Si92": [3.94, 4.32, 7.79], "Si93": [1.3, 3.11, 8.44], "Si94": [10.22, 1.64, 6.21], "Si95": [6.99, 10.07, 0.37], "Si96": [4.25, 1.71, 3.57], "Si97": [9.39, 8.5, 1.46], "Si98": [3.05, 5.73, 2.02], "Si99": [9.09, 7.19, 4.14], "Si100": [6.51, 7.19, 5.89], "Si101": [0.37, 1.46, 0.15], "Si102": [1.14, 0.17, 8.07], "Si103": [8.85, 5.76, 0.32], "Si104": [7.93, 2.86, 7.65], "Si105": [2.77, 6.66, 9.3], "Si106": [0.94, 7.31, 1.36], "Si107": [5.31, 7.75, 8.09], "Si108": [6.71, 4.64, 6.7], "Si109": [2.96, 9.94, 4.0], "Si110": [6.38, 4.36, 9.57], "Si111": [0.9, 7.96, 7.35], "Si112": [9.78, 5.19, 8.0], "Zn113": [7.23, 3.45, 1.7]}}, "gap_in_hse06_ev": 4.48, "gap_in_r2scan_ev": 3.59, "levels": [{"charges": "+2/+1", "above_valence_edge_in_hse06_ev": 2.7, "below_conduction_edge_in_hse06_ev": 1.78, "above_valence_edge_in_r2scan_ev": 1.96}, {"charges": "+1/0", "above_valence_edge_in_hse06_ev": 2.38, "below_conduction_edge_in_hse06_ev": 2.1, "above_valence_edge_in_r2scan_ev": 1.79}, {"charges": "+2/0", "above_valence_edge_in_hse06_ev": 2.54, "below_conduction_edge_in_hse06_ev": 1.94, "above_valence_edge_in_r2scan_ev": 1.87}], "vertical_levels": [{"from_charge": "+1", "to_charge": "+2", "above_valence_edge_in_hse06_ev": 0.85, "below_conduction_edge_in_hse06_ev": 3.63}, {"from_charge": "+1", "to_charge": "0", "above_valence_edge_in_hse06_ev": 3.46, "below_conduction_edge_in_hse06_ev": 1.02}, {"from_charge": "0", "to_charge": "+1", "above_valence_edge_in_hse06_ev": 1.31, "below_conduction_edge_in_hse06_ev": 3.17}], "u_by_charge_in_hse06_ev": {"+1": -0.32}, "states_in_hse06": [{"charge": "+2", "unpaired_electrons": 0, "lowest_of_the_charges_tried_at_fermi_levels": "below 2.54 eV", "formation_energy_in_r2scan_ev": -0.33, "correction_included_in_hse06_ev": 1.13, "bonds_of_the_added_Zn": "N at 1.97, N at 2.04, N at 2.06, N at 2.27 Å", "unpaired_electrons_tried_in_either_method": [0], "starts": {"HSE06": 1, "r²SCAN": 8}, "largest_force_ev_per_angstrom": 0.016, "relaxed_positions_of_atoms_that_moved_over_0.15_angstrom": {"N9": [5.27, 2.67, 2.55], "N31": [8.22, 2.61, 3.24], "N32": [10.18, 2.79, 5.07], "N53": [9.71, 0.57, 2.82], "N54": [7.15, 0.87, 1.23], "N63": [6.86, 10.37, 3.54], "Si75": [7.93, 0.89, 2.73], "Si86": [9.89, 2.13, 3.53], "Zn113": [6.5, 3.0, 4.14]}}, {"charge": "+1", "unpaired_electrons": 1, "carriers": "on or beside the defect", "formation_energy_in_r2scan_ev": 1.63, "correction_included_in_hse06_ev": 0.34, "bonds_of_the_added_Zn": "N at 1.86, N at 1.98, N at 2.21, Si at 2.50 Å", "atoms_with_most_spin": [{"atom": "Si89", "spin": 0.37, "from_the_added_atom_angstrom": 2.5, "bonds": "N at 1.71, N at 1.77, N at 1.79, Zn at 2.50 Å"}, {"atom": "Zn113", "spin": 0.16}, {"atom": "N31", "spin": 0.14, "from_the_added_atom_angstrom": 1.9, "bonds": "Si at 1.65, Si at 1.66, Zn at 1.86 Å"}], "unpaired_electrons_tried_in_either_method": [1], "starts": {"HSE06": 1, "r²SCAN": 21}, "largest_force_ev_per_angstrom": 0.033, "relaxed_positions_of_atoms_that_moved_over_0.15_angstrom": {"N9": [5.26, 2.7, 2.47], "N15": [9.53, 5.5, 3.95], "N28": [5.33, 1.58, 4.85], "N31": [8.19, 2.09, 3.48], "N32": [10.19, 2.81, 5.07], "N51": [6.75, 5.55, 2.64], "N54": [7.18, 0.74, 1.28], "N60": [5.29, 4.34, 0.32], "N63": [6.85, 10.18, 3.56], "Si75": [8.01, 0.61, 2.78], "Si84": [6.71, 8.59, 2.89], "Si86": [9.85, 2.0, 3.57], "Si89": [8.28, 4.71, 2.95], "Zn113": [6.64, 3.05, 3.85]}}, {"charge": "0", "unpaired_electrons": 0, "carriers": "on or beside the defect", "lowest_of_the_charges_tried_at_fermi_levels": "above 2.54 eV", "formation_energy_in_r2scan_ev": 3.42, "bonds_of_the_added_Zn": "N at 1.86, N at 1.98, Si at 2.28 Å", "other_minima": [{"uncorrected_energy_over_this_in_hse06_ev": 0.24, "unpaired_electrons": 0}], "unpaired_electrons_tried_in_either_method": [0, 2], "starts": {"HSE06": 2, "r²SCAN": 31}, "largest_force_ev_per_angstrom": 0.039, "relaxed_positions_of_atoms_that_moved_over_0.15_angstrom": {"N9": [5.27, 2.68, 2.46], "N14": [6.07, 8.73, 1.19], "N15": [9.55, 5.53, 3.95], "N18": [7.23, 2.84, 9.42], "N28": [5.32, 1.55, 4.85], "N31": [8.16, 1.81, 3.76], "N32": [10.19, 2.82, 5.1], "N51": [6.77, 5.76, 2.6], "N54": [7.21, 0.7, 1.32], "N60": [5.29, 4.37, 0.34], "N63": [6.81, 10.07, 3.56], "Si74": [6.01, -0.01, 5.0], "Si75": [8.02, 0.48, 2.85], "Si77": [7.67, 1.51, 10.46], "Si79": [5.93, 5.77, 1.14], "Si84": [6.7, 8.49, 2.88], "Si86": [9.8, 1.93, 3.63], "Si89": [8.2, 4.72, 2.99], "Si94": [10.23, 1.73, 6.35], "Si95": [6.99, 9.92, 0.34], "Si96": [4.35, 1.75, 3.46], "Zn113": [6.78, 3.07, 3.68]}}]}